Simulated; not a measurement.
{"material": "amorphous Si₀.₈Hf₀.₂O₁.₄₅N₀.₃₆ on GaN", "family": "amorphous insulators on GaN and silicon carbide", "design": {"channel": "GaN", "host": "Si", "guest": "Hf", "share": 0.2, "nitrogen": 0.2}, "what": "band alignment of amorphous Si₀.₈Hf₀.₂O₁.₄₅N₀.₃₆ on GaN(0001)", "method": "The line-up is the mean of 10 stacks in r²SCAN, and the insulator's edges are the median of 6 vibrating cells in dielectric-dependent PBE0. All were quenched with the learned potential PET-MAD. The channel's edges are HSE06's, with spin–orbit coupling. The code is our DFT code, but for the channel's lattice and spin–orbit shift and the permittivity, which are VASP's. The interfaces are abrupt, with no interlayer. A stack has a gap if r²SCAN gives it over 0.3 eV at its one k-point. The others are averaged in, and the barriers are unsound if they are the majority. The optical permittivity is from r²SCAN in VASP.", "check_against_measurements": {"summary": "Barriers for holes were compared with 18 photoemission values from three groups, mostly of simple oxides on GaN. A change of insulator within one group's values was 0.63 eV off, against 1.03 eV for predicting no change, but among the metal oxides alone it was hardly better than predicting no change. Barriers for electrons failed the same check (1.6 eV off, no better than no change), and oxynitrides, the interface's own dipole and the other properties are unchecked.", "properties": {"barrier for holes": {"bar": "missed, with an error in a change of 0.63 eV, where 0.5 was allowed and predicting no change gives 1.03", "least_change_taken_as_resolved": "0.65 eV"}}, "failed": {"barrier for electrons": "an error in a change of 1.63 eV, against a bar of 0.50 and 1.60 for predicting no change"}}, "known_limit": "Against 12 measured cases on GaN and SiC, ten of this method's conduction edges were within about 0.8 eV, as often high as low. MgO's was about 3 eV too low, and that of an oxide of Al and Ti 1.5 eV too high. So a change in the barrier for electrons between insulators was no better than predicting none.", "caveats": ["By our own rule, a cell is partly crystallised if its cations' strongest Bragg peak is over half a perfect crystal's. Glassy ones have 0.15 to 0.4 of it, and some lie between.", "The hybrid's gaps of these glasses can miss those of real films by about 2 eV either way. Silica's is 9.9 eV against a measured 8.9 (Afanas'ev and Stesmans, 2000), and MgO's barriers on GaN are 2.3 eV for holes and 0.1 for electrons, against a measured 1.2 and 2.8 (Supardan and colleagues, 2019)."], "against_photoemission": "This very pair wasn't compared. In the check's SiO₂ on GaN, the barrier for holes is within 0.1 eV of the median of 2 series of measurements (whose values span 1.2 eV). Nitrogen moves the valence edge, and this design may miss by another amount.", "percent_of_stacks_with_a_gap": 80.0, "channel_gap_ev": 3.154, "values": {"electron_barrier_ev": 3.427, "hole_barrier_ev": 0.272, "insulator_gap_ev": 6.853, "density_g_cm3": 3.555, "optical_permittivity": 2.685}, "standard_errors_of_sampling": {"electron_barrier_ev": 0.188, "hole_barrier_ev": 0.205, "insulator_gap_ev": 0.087, "density_g_cm3": 0.035, "optical_permittivity": 0.021}, "partly_crystallised_but_counted_with_the_rest": {"stacks": "0 of 10", "cells_of_the_glass": "0 of 6"}, "definitions": "The barrier for holes is the channel's valence edge less the insulator's, and that for electrons is the insulator's conduction edge less the channel's. By our own rule, the glass's valence edge passes over one filled level for every 20 anions, which in oxides usually puts it 0.2 to 0.7 eV under the highest, and with nitrogen can put it further. Its conduction edge passes over up to as many empty levels that are spread over fewer than ten atoms.", "run_times": ["r²SCAN and HSE06 on the channel's crystal in our DFT code (4 atoms): 11 s on 16 vCPUs (Intel Xeon).", "melt, quench and vibrations of the glass with PET-MAD, 6 runs (113 atoms): 1,126 to 2,571 s each on 4 vCPUs (AMD EPYC, Intel Xeon).", "r²SCAN relaxation of the glass in our DFT code, 6 runs (113 atoms): 165 to 603 s each on 16 vCPUs (AMD EPYC, Intel Xeon).", "levels of the glass in our DFT code, once with HSE06 and twice with dielectric-dependent PBE0, 6 runs (113 atoms): 257 to 1,004 s each on 16 vCPUs (AMD EPYC, Intel Xeon).", "melt and quench of the insulator on the channel with PET-MAD, 10 runs (303 atoms): 689 to 1,974 s each on 16 vCPUs (AMD EPYC, Intel Xeon).", "r²SCAN relaxation of the stack in our DFT code, 10 runs (393 atoms): 379 to 1,707 s each on 16 vCPUs (AMD EPYC, Intel Xeon)."]}